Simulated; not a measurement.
{"formula": "CaAgPO4", "space_group": "Cmcm", "property": "refractive index and optical absorption", "method": {"name": "r²SCAN by independent particles, moved to HSE06's gap, without excitons, local fields, phonons or spin–orbit coupling", "program": "dft", "known_error": "In our tests on 54 crystals with direct gaps over 1.2 eV, it missed the refractive index measured below the gap by 3% on average, while Abbe numbers were about a quarter too high, and absorption near the edge was often only half the measured."}, "notes": ["The onsets share the error of HSE06's gap. In our tests on 80 compounds of Cu or Ag, HSE06 missed the measured gap by 0.35 eV on average, and was usually too narrow.", "The remaining notes are on the crystal's structure and ground state.", "r²SCAN puts Cu's and Ag's filled d levels too high, so such a compound's gap is typically 0.8 to 1.5 eV too narrow, and can close."], "structure": {"cell": {"a": 5.625, "b": 9.147, "c": 6.992}, "sites": [["Ag", "4c", 0, 0.3144, 0.25], ["Ca", "4a", 0, 0, 0], ["P", "4c", 0, 0.6554, 0.25], ["O", "8f", 0, 0.2467, 0.5721], ["O", "8g", 0.2236, 0.5541, 0.25]], "relaxed_in": "r²SCAN", "starting_structure": "a calculated one, made by putting other elements into a structure from the Materials Project or the Crystallography Open Database and relaxing it with the learned potential PET-OMat"}, "values": {"refractive_index_at_long_wavelengths": 1.76, "electronic_permittivity": 3.08, "refractive_index_at_589_nm": 1.78, "refractive_index_at_589_nm_by_polarisation": {"along a": 1.76, "along b": 1.79, "along c": 1.78}, "birefringence_at_long_wavelengths": 0.037, "birefringence_at_589_nm": 0.039, "abbe_number": 53, "onset_of_direct_absorption_at_1_per_μm_eV": 4.96, "onset_above_band_gap_eV": 1.17, "onset_of_direct_absorption_at_10_per_μm_eV": 6.63, "direct_absorption_at_589_nm_per_μm": 0, "efficiency_of_an_ideal_solar_cell_0.5_μm_thick_by_direct_absorption_percent": 0.0}, "ground_state": {"method": "r²SCAN", "program": "dft", "energy_above_hull_meV_per_atom": 21, "magnetic_order": "none"}, "notes_on_the_results": {"notes": ["Every transition is moved up by 1.32 eV, which makes the least direct gap 4.76 eV, as in HSE06. The band gap in HSE06 is 3.79 eV, and without phonons nothing is absorbed between the two.", "The transition across r²SCAN's least direct gap, at Γ, is forbidden or nearly so: its Kane energy 2|p|²/m is under 0.01 eV. The first transition at that point whose mean Kane energy is 1 eV or more lies 1.80 eV higher.", "Some polarisation reaches 1 per μm at 4.91 eV, and at 5.00 eV all of them do, a spread of 0.09 eV. By axis, it is first reached at 4.99 eV along a, 5.00 eV along b and 4.91 eV along c.", "Up to 12 eV, the mean ε₂, smoothed, has a peak of 3.2 at 9.9 eV."]}, "run_times": {"this_property": ["HSE06 single point with band energies (14 atoms, 64 k-points, bands at 2 k-points): 19 s on 16 vCPUs (AMD EPYC).", "r²SCAN single point with independent-particle optics, 2 runs (14 atoms, 96 k-points): 15 s (1 k-point for the optics, 32 empty bands) and 2.0 min (51 empty bands) on 4 vCPUs (AMD EPYC).", "Together these used 14 vCPU-minutes."]}}